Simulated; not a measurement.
{"formula": "Na3CePu3S8", "space_group": "R-3m", "property": "Bader charges", "method": {"name": "r²SCAN+rVV10, with Bader's analysis of the density", "program": "our DFT code", "known_error": "In our tests on over 100 crystals, our DFT code's and VASP's mean charges of an element differed by 0.01 e in the median, and by about 0.3 e at most, in perchlorates, where our DFT code's match a calculation with all the electrons."}, "notes": ["Sites are numbered by element in the order of the structure's list, and are given only where an element's atoms differ by 0.05 e or more.", "A Bader charge is not an oxidation state: in a salt it's usually smaller, and in an alloy it also counts how the atoms share the space.", "Our own script averages the atoms' charges, and gives any maximum of the density on a bond between two like atoms of a non-metal or metalloid to those atoms.", "The values leave out spin–orbit coupling.", "The remaining notes are on the crystal's structure and ground state.", "r²SCAN leaves the 4f electron of trivalent Ce at the Fermi level, which can make an insulator a metal. A partly filled 4f shell has several states in r²SCAN, and a calculation can end in one that is up to 0.1 eV per atom above the lowest.", "A partly filled 5f shell has several states in r²SCAN, and a calculation can end in one that is up to 0.1 eV per atom above the lowest, with another gap and another ranking of the magnetic orders.", "r²SCAN puts the filled 5f levels of plutonium too high and the empty ones too low, so the real gap may be much wider than r²SCAN's.", "r²SCAN+rVV10 can choose the wrong magnetic order, or give one to a crystal that really has none."], "caution": "The crystal's structure or ground state is in some doubt; see the notes after the results.", "structure": {"cell": {"a": 8.148, "c": 19.433}, "sites": [["Na", "9d", 0.5, 0, 0.5], ["Ce", "3a", 0, 0, 0], ["Pu", "9e", 0.5, 0, 0], ["S", "6c", 0, 0, 0.2559], ["S", "18h", 0.1696, 0.8304, 0.5911]], "relaxed_in": "r²SCAN+rVV10", "starting_structure": "a calculated one from the Alexandria database"}, "values": {"mean_charges_e": {"Na": 0.86, "Ce": 1.93, "Pu": 1.83, "S": -1.25}, "charges_of_unlike_sites_e": {"S1": -1.32, "S2": -1.23}, "mean_basin_volumes_Å3": {"Na": 9.4, "Ce": 18.3, "Pu": 20.4, "S": 32.9}}, "ground_state": {"method": "r²SCAN+rVV10", "program": "our DFT code", "energy_above_hull_meV_per_atom": 34, "magnetic_order": "ferromagnetic", "kind_of_order_is_decided_in_this_method": false}, "notes_on_the_results": {"notes": ["The remaining notes are on the crystal's structure and ground state.", "The ground state's moments on plutonium are the spins alone, without the orbital moments that spin–orbit coupling brings. The real moments on plutonium, and their order, may be quite different, or they may vanish.", "The magnetic order is undecided, since the lowest states are too close to rank with confidence."]}, "run_times": {"this_property": ["Our DFT code, r²SCAN+rVV10 single point with Bader charges (15 atoms, 128 k-points, spin-polarised): 1.8 min on 16 vCPUs (Intel Xeon)."]}}